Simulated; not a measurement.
{"formula": "CaYb2SbBr3", "space_group": "P4/mmm", "property": "band gap", "method": {"name": "HSE06, without phonons or spin–orbit coupling, but for the values that name the coupling", "program": "dft", "known_error": "In our tests on two compounds of divalent ytterbium, HSE06's gap without spin–orbit coupling was 0.3 and 0.85 eV narrower than the measured one."}, "notes": ["The change that spin–orbit coupling makes to the gap is from HSE06 made self-consistent with it.", "HSE06 puts ytterbium's filled 4f levels too high, so a gap that starts from them is too narrow, and far too narrow with the coupling.", "The remaining notes are on the crystal's structure and ground state.", "r²SCAN binds trivalent Yb too weakly, by about 0.6 eV for each Yb atom beyond its usual error, and divalent YbCl₂ by 0.4, in our tests against measurement.", "r²SCAN puts ytterbium's filled 4f states too high, so the real gap may be much wider than r²SCAN's."], "values": {"band_gap_eV": 1.6, "gap_type": "direct", "valence_top_at": "Γ", "conduction_bottom_at": "Γ", "least_direct_gap_eV": 1.6, "band_gap_with_spin_orbit_eV": 1.29, "least_direct_gap_with_spin_orbit_eV": 1.29}, "structure": {"cell": {"a": 6.017, "c": 6.017}, "sites": [["Ca", "1a", 0, 0, 0], ["Yb", "2e", 0, 0.5, 0.5], ["Sb", "1b", 0, 0, 0.5], ["Br", "1d", 0.5, 0.5, 0.5], ["Br", "2f", 0, 0.5, 0]], "relaxed_in": "r²SCAN+rVV10", "starting_structure": "a calculated one from the Open Quantum Materials Database"}, "ground_state": {"method": "r²SCAN+rVV10", "program": "dft", "energy_above_hull_meV_per_atom": 31, "band_gap_eV": 0.08, "band_gap_with_spin_orbit_eV": 0.0, "magnetic_order": "none"}, "notes_on_the_results": {"notes": ["The remaining notes are on the crystal's structure and ground state.", "Spin–orbit coupling takes the ground state's density of states at the Fermi level from 0.00 to 5.23 per eV per atom."]}, "run_times": {"this_property": ["HSE06 single point with band energies, 2 runs (7 atoms): 81 s (54 k-points, bands at 6 k-points) and 97 s (5×5×5 k-mesh, bands at 7 k-points) on 16 vCPUs (Intel Xeon).", "HSE06+SOC single point with band energies (7 atoms, 54 k-points, bands at 1 k-point): 5.2 min on 16 vCPUs (Intel Xeon).", "Together these used 2.2 vCPU-hours."]}}